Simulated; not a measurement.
{"formula": "CaPd2Ge", "space_group": "Cmcm", "property": "relaxed structure and formation energy", "method": {"name": "r²SCAN", "program": "dft", "known_error": "On alloys and other crystals with few anions or none in our tests, it missed measured formation enthalpies by 0.05 eV per atom and volumes by 1.5% on average. Its competing phases and elements may have used any of our builds. Put on one zero, their energies agreed within 0.13 meV per atom in nine of ten, but about one magnetic run in fifty ended in another state."}, "notes": ["A learned potential took the relaxation's first steps, and DFT finished it. No distortion of lower symmetry was looked for, except any that an order of spins or orbitals brings, so the crystal may be unstable against one.", "The hull is built from a list of measured and predicted phases of these elements, in the same method. Most of those were relaxed by a learned potential and then loosely by DFT, which in a few left the potential's cell as it was.", "In our tests the cohesive energies of 22 transition metals missed by 0.4 eV per atom on average, and a compound carries its elements' errors in proportion.", "The states at the Fermi level are averaged over about 0.1 eV.", "The formation energy is relative to fcc Ca, fcc Pd (ferromagnetic in r²SCAN, unlike the real metal; the moments lower that metal by about 10 meV per Pd atom) and diamond Ge."], "structure": {"cell": {"a": 4.017, "b": 10.396, "c": 7.161}, "sites": [["Ca", "4c", 0, 0.0592, 0.25], ["Pd", "8f", 0, 0.3472, 0.0542], ["Ge", "4c", 0, 0.7769, 0.25]], "relaxed_in": "r²SCAN", "before_relaxation": {"source": "a calculated one from the Alexandria database", "space_group": "Cmcm", "cell": {"a": 4.003, "b": 10.477, "c": 7.253}, "sites": [["Ca", "4c", 0, 0.0565, 0.25], ["Pd", "8f", 0, 0.3503, 0.0534], ["Ge", "4c", 0, 0.7744, 0.25]]}}, "values": {"formation_energy_eV_per_atom": -0.723, "energy_above_hull_meV_per_atom": 70, "cohesive_energy_eV_per_atom": 4.26, "band_gap_eV": 0.0, "states_at_fermi_level_per_eV_per_atom": 0.38, "unenhanced_sommerfeld_coefficient_mJ_per_K2_per_mol_of_atoms": 0.89, "density_g_per_cm3": 7.23, "volume_Å3_per_atom": 18.69, "magnetic_order": "none", "dimensions_of_bonding": 3, "is_polar": false, "nearest_neighbours_Å": {"Pd–Ge": 2.53, "Ca–Ge": 2.93}, "neighbours": {"Ca": "3 Ge (1 at 2.93 and 2 at 3.03 Å), 10 Pd (4 at 3.12, 4 at 3.29 and 2 at 3.31 Å) and 2 Ca at 3.79 Å", "Pd": "3 Ge (1 at 2.53 and 2 at 2.56 Å), 4 Pd (1 at 2.80, 2 at 2.95 and 1 at 3.27 Å) and 5 Ca (2 at 3.12, 2 at 3.29 and 1 at 3.31 Å)", "Ge": "6 Pd (2 at 2.53 and 4 at 2.56 Å) and 3 Ca (1 at 2.93 and 2 at 3.03 Å)"}, "lowest_mixture_of_other_formulas": [{"formula": "Ca5Pd6Ge6", "space_group": "Im-3m", "share_of_atoms": 0.504, "formation_energy_eV_per_atom": -0.825, "structure_is_from": "the Materials Project"}, {"formula": "Ca2Pd6Ge", "space_group": "R-3m", "share_of_atoms": 0.419, "formation_energy_eV_per_atom": -0.7, "structure_is_by_analogy": true}, {"formula": "CaPd5Ge3", "space_group": "Pnma", "share_of_atoms": 0.076, "formation_energy_eV_per_atom": -0.67, "structure_is_from": "OQMD"}], "energy_above_that_mixture_meV_per_atom": 37}, "notes_on_the_results": {"notes": ["The crystal lies 70 meV per atom above another structure of this formula, one from Alexandria in space group Pnma. That structure has a formation energy of −0.793 eV per atom and 18.4 Å³ per atom, and is listed with 16 atoms in its primitive cell. On its own mesh of k-points, that structure's gap is zero in r²SCAN.", "No lower state came from starting with parallel spins."]}, "run_times": {"relaxation_and_ground_state": ["The learned potential PET-MAD, first guess at the structure, which DFT may not use (8 atoms): 9 s on 4 vCPUs (AMD EPYC).", "r²SCAN single point, 5 runs (8 atoms): from 7 s (72 k-points, spin-polarised) to 17 s (576 k-points) on 4 vCPUs, summing to 57 s.", "r²SCAN relaxation (8 atoms, 240 k-points, 7 steps): 16 s on 16 vCPUs (Intel Xeon).", "r²SCAN single point with band energies (8 atoms, 288 k-points, bands at 286 k-points): 11 s on 16 vCPUs (AMD EPYC).", "Together these used 12 vCPU-minutes."]}}